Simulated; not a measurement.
{"formula": "Ba3Pd2P3", "space_group": "Cmcm", "property": "relaxed structure and formation energy", "method": {"name": "r²SCAN+rVV10", "program": "dft"}, "notes": ["A learned potential took the relaxation's first steps, and DFT finished it. No distortion of lower symmetry was looked for, except any that an order of spins or orbitals brings, so the crystal may be unstable against one.", "The hull is built from a list of measured and predicted phases of these elements, in the same method. Most of those were relaxed by a learned potential and then loosely by DFT, which in a few left the potential's cell as it was.", "In our tests the cohesive energies of 22 transition metals missed by 0.4 eV per atom on average, and a compound carries its elements' errors in proportion.", "The states at the Fermi level are averaged over about 0.1 eV.", "A label such as Ba1 counts that element's sites, in the structure's order.", "The formation energy is relative to bcc Ba, fcc Pd (ferromagnetic in r²SCAN+rVV10, unlike the real metal; the moments lower that metal by about 10 meV per Pd atom) and black P (measured enthalpies usually start from red P or else from white P, which lies higher).", "Our list of phases has no other structure of this formula, so none was compared."], "values": {"formation_energy_eV_per_atom": -1.082, "energy_above_hull_meV_per_atom": 65, "cohesive_energy_eV_per_atom": 4.36, "band_gap_eV": 0.0, "states_at_fermi_level_per_eV_per_atom": 0.27, "unenhanced_sommerfeld_coefficient_mJ_per_K2_per_mol_of_atoms": 0.64, "density_g_per_cm3": 5.95, "volume_Å3_per_atom": 25.05, "magnetic_order": "none", "dimensions_of_bonding": 3, "is_polar": false, "nearest_neighbours_Å": {"P–P": 2.25, "Pd–P": 2.51, "Ba–Pd": 3.19, "Ba–P": 3.2}, "neighbours": {"Ba1": "4 Pd at 3.19 Å, 5 P (2 at 3.20, 2 at 3.22 and 1 at 3.41 Å) and 4 Ba at 4.02 Å", "Ba2": "7 P at 3.28 to 3.48 Å, 4 Pd (2 at 3.30, 1 at 3.34 and 1 at 3.45 Å) and 2 Ba at 4.02 Å", "Pd": "3 P (2 at 2.51 and 1 at 2.52 Å) and 2 Ba at 3.19 Å [PdP₃ trigonal plane]", "P1": "2 Pd at 2.52 Å (115° apart) and 7 Ba (2 at 3.20, 1 at 3.41 and 4 at 3.48 Å)", "P2": "1 P at 2.25 Å, 2 Pd at 2.51 Å and 6 Ba at 3.22 to 3.44 Å"}, "lowest_mixture_of_other_formulas": [{"formula": "BaPdP", "space_group": "P2_13", "share_of_atoms": 0.75, "formation_energy_eV_per_atom": -1.114, "structure_is_by_analogy": true}, {"formula": "Ba5P4", "space_group": "Cmce", "share_of_atoms": 0.141, "formation_energy_eV_per_atom": -1.291, "structure_is_from": "the Materials Project"}, {"formula": "Ba3P4", "space_group": "Fdd2", "share_of_atoms": 0.109, "formation_energy_eV_per_atom": -1.186, "structure_is_from": "the Materials Project"}], "energy_above_that_mixture_meV_per_atom": 65}, "structure": {"cell": {"a": 4.298, "b": 11.578, "c": 16.11}, "sites": [["Ba", "4c", 0, 0.0418, 0.25], ["Ba", "8f", 0, 0.343, 0.0949], ["Pd", "8f", 0, 0.3704, 0.6182], ["P", "4c", 0, 0.747, 0.25], ["P", "8f", 0, 0.0663, 0.0511]], "relaxed_in": "r²SCAN+rVV10", "before_relaxation": {"source": "a calculated one from the Alexandria database", "space_group": "Cmcm", "cell": {"a": 4.356, "b": 11.734, "c": 16.262}, "sites": [["Ba", "4c", 0, 0.0427, 0.25], ["Ba", "8f", 0, 0.3411, 0.095], ["Pd", "8f", 0, 0.3724, 0.6167], ["P", "4c", 0, 0.7448, 0.25], ["P", "8f", 0, 0.065, 0.0515]]}}, "notes_on_the_results": {"notes": ["Through its 5 P, Ba1 shares faces with 2 Ba, edges with 4 Ba and 4 Pd, and corners with 14 Ba (Ba–P–Ba 84 to 138°) and 2 Pd. Through its 7 P, Ba2 shares faces with 4 Ba, edges with 7 Ba and 4 Pd, and corners with 10 Ba and 6 Pd. Through its 3 P, Pd shares edges with 6 Ba, and corners with 7 Ba and 3 Pd (Pd–P–Pd 115 to 117°).", "No moments survive from a start with parallel spins.", "Its electrons could fill whole bands, but these overlap the next by at least 1.35 eV."], "on_the_method": {"known_error": "On compounds with a large volume per atom in our tests, it missed measured formation enthalpies by 0.06 eV per atom and volumes by 1.7% on average. Its competing phases and elements may have used any of our builds. Put on one zero, their energies agreed within 0.13 meV per atom in nine of ten, but about one magnetic run in fifty ended in another state."}}, "run_times": {"relaxation_and_ground_state": ["The learned potential PET-MAD, first guess at the structure, which DFT may not use (16 atoms): 11 s on 4 vCPUs (AMD EPYC).", "r²SCAN+rVV10 single point, 2 runs (16 atoms): 26 s (96 k-points, light settings) and 49 s (24 k-points, spin-polarised) on 4 vCPUs (Intel Xeon).", "r²SCAN+rVV10 single point, 2 runs (16 atoms): 9 s (96 k-points, spin-polarised, light settings) and 16 s (288 k-points) on 16 vCPUs.", "r²SCAN+rVV10 relaxation (16 atoms, 120 k-points, 5 steps): 11 s on 16 vCPUs (AMD EPYC).", "r²SCAN+rVV10 single point with band energies (16 atoms, 120 k-points, bands at 130 k-points): 16 s on 16 vCPUs (AMD EPYC).", "Together these used 20 vCPU-minutes."]}}